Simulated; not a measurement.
{"what": "The passage of one Hf atom through graphene with no defect.", "series": ["Metals through graphene with no defect (the metal changes)", "Hf through openings in graphene (the opening changes)", "Hf through sheets with no defect (the sheet changes)"], "method": "Plane-wave PAW DFT in our DFT code, with a smooth cutoff about 390 eV, Gaussian smearing of 0.05 eV, a dipole correction and a search for lower electronic states at each minimum and top. Structures, and every value that names no other method, are from r²SCAN+rVV10 on a shifted 2×2 k-mesh, at its own lattice constant. The values of HSE06+rVV10, rev-vdW-DF2, RPBE are single points at those structures, and not their own minima or saddles. HSE06's rVV10 has our DFT code's own fitted damping. RPBE has no dispersion. Each value under energies includes the change that r²SCAN+rVV10 gave on a shifted 4×4 k-mesh. The periodic cell is neutral, with one guest, and the sheet free-standing, with no substrate, metal film or field. Energies are static, with no zero-point or thermal terms, and with collinear spin and no spin–orbit coupling.", "search": "The learned potential PET-MAD-S 1.6 proposed the structures: it dropped the atom on up to ten spots of each face (or of one, where they're alike) and put it at 16 random places in the sheet, all within 2.3 Å of the cell's middle, and relaxed 7 ways through, of which 1 had its minima relaxed in DFT. The minima and tops given here were then relaxed in r²SCAN+rVV10, with every atom free and the cell fixed, the tops by a climbing elastic band. The atom was also dropped on any of the usual sites that those lacked in r²SCAN+rVV10 itself. The path is the lowest over all those hops, which may be joined through copies by symmetry. Hops that looked far lower than the highest weren't climbed. No path was tried on which the atom stays behind in place of one of the sheet's, so a lower route may exist.", "lab_check": "The barriers are unchecked, as we found no measured one for a metal's passage through a known opening. Against related measurements, mostly on supported sheets or bulk crystals, r²SCAN+rVV10 missed two of our marks. Taking a top under the free atom's energy plus 0.3 eV as passable, it gave 4 of 5 reported outcomes (3 of them inferred with DFT's help), but not the only one that was blocked, Au at bilayer silica. For K on graphene it gave a binding 46% (0.46 eV) stronger, and a height just over 7% lower, than those on graphite, against marks of 25% and 7%. It met our marks on 6 bond lengths in graphene's holes (1.2% off on average; 4 are EXAFS fits of N-doped carbon powders) and on adatoms' sites and magnetism (5 of 6 right, but not Co's site).", "known_errors": "The search can miss a lower path or minimum. A second one, with other random starts and twice the effort, moved 5 of 58 random cases' barriers by over 0.1 eV: one down by 0.4 eV (53%), and four up by 8 to 14%. Another learned potential led DFT to a barrier over 0.1 eV lower in 2 of 27 (by 4 to 5%), and to such a deeper minimum in 1 of 28 (by 7% of its binding). Cells about twice as large moved 10 barriers by 0.05 eV on average (1.5% of their mean, but 45% of the smallest), and their binding energies by up to 7%, though the cases that depend most on the k-mesh weren't among them. In 4 cases VASP, on the same structures, differed by up to 0.02 eV in the barrier (at most 8%) and up to 0.13 eV in the binding energy (29% of that one).", "definitions": "A minimum counts if the guest has pulled none of the sheet's atoms from its place, or else only where no other was found. A landing is the lowest such one that an atom dropped from that side relaxed into, which can lie within the sheet, or at which the proposed paths stopped at over 0.5 Å from the middle on that side, if the way from there has the same top. A barrier is the path's top over that landing, so it leaves out the energy to get away again afterwards. The binding energy is the free atom's and the empty sheet's, less that of the deepest minimum that counts, which needn't lie on the path. A height is over the sheet's middle plane, as that lies about the atom. The solid metal is hcp Hf.", "empty_sheet": {"cell": "C72", "unstrained_lattice_constant_A": 2.455, "faces_are_alike": true, "widest_straight_channel_radius_to_the_nuclei_A": 1.42, "buckling_A": 0.02, "cell_moment_muB": {"r²SCAN+rVV10": 0.0, "HSE06+rVV10": 0.0, "rev-vdW-DF2": 0.0, "RPBE": 0.0}, "work_function_of_the_upper_face_eV": 4.26}, "free_atom_moment_muB": {"r²SCAN+rVV10": 2.0, "HSE06+rVV10": 2.0, "rev-vdW-DF2": 2.0, "RPBE": 2.0}, "energies": {"barrier_from_above_eV": {"r²SCAN+rVV10": 6.28, "HSE06+rVV10": 6.84, "rev-vdW-DF2": 6.2, "RPBE": 5.88}, "binding_energy_eV": {"r²SCAN+rVV10": 1.64, "HSE06+rVV10": 1.62, "rev-vdW-DF2": 1.62, "RPBE": 0.89}, "top_over_the_free_atom_eV": {"r²SCAN+rVV10": 4.65, "HSE06+rVV10": 5.22, "rev-vdW-DF2": 4.58, "RPBE": 4.99}, "deepest_minimum_over_the_solid_metal_eV": {"r²SCAN+rVV10": 5.05}, "top_over_the_solid_metal_eV": {"r²SCAN+rVV10": 11.33}}, "agreement": {"barrier_from_above": "The 4 functionals span 0.96 eV (15% of r²SCAN+rVV10's value), and agree on the sign.", "binding_energy": "The 4 functionals span 0.75 eV (46% of r²SCAN+rVV10's value), and agree on the sign.", "top_over_the_free_atom": "The 4 functionals span 0.64 eV (14% of r²SCAN+rVV10's value), and agree on the sign."}, "rates": {"about": "log₁₀ of the passages a second of an atom at the upper landing, by Arrhenius's law with an assumed, and not calculated, attempt frequency of 10¹³ per second. It leaves out getting away on the far side, and the atom's leaving by easier ways.", "at_100_C": {"r²SCAN+rVV10": -71.8, "HSE06+rVV10": -79.4, "rev-vdW-DF2": -70.7, "RPBE": -66.4, "spread_in_decades": 13.0}, "at_400_C": {"r²SCAN+rVV10": -34.0, "HSE06+rVV10": -38.2, "rev-vdW-DF2": -33.4, "RPBE": -31.0, "spread_in_decades": 7.2}}, "landing_from_above": {"height_A": 2.01, "nearest_neighbours_A": {"C": [2.47, 2.47, 2.47, 2.48, 2.48, 2.48]}, "guest_hirshfeld_moment_muB": 0.82, "guest_bader_charge_e": 0.74, "largest_move_of_a_sheet_atom_A": 0.03, "cell_moment_muB": {"r²SCAN+rVV10": 2.0, "HSE06+rVV10": 2.0, "rev-vdW-DF2": 2.0, "RPBE": 2.0}, "about_the_moments": "On the finer k-mesh r²SCAN+rVV10 gives the cell 3.47 μB, so these moments, and the splitting of any levels, come partly from the coarser one.", "work_function_of_the_upper_face_eV": 3.78}, "top_of_the_path": {"height_A": -0.5, "nearest_neighbours_A": {"C": [2.01, 2.01, 2.2, 2.2, 2.38, 2.38, 2.44, 2.44]}, "guest_hirshfeld_moment_muB": 0.14, "guest_bader_charge_e": 2.1, "sheet_bonds_opened": ["C–C from 1.42 to 3.35 Å", "C–C from 1.42 to 3.36 Å"], "largest_move_of_a_sheet_atom_A": 1.81, "cell_moment_muB": {"r²SCAN+rVV10": 2.0, "HSE06+rVV10": 2.0, "rev-vdW-DF2": 1.86, "RPBE": 1.88}, "about_the_moments": "On the finer k-mesh r²SCAN+rVV10 gives the cell 1.25 μB, so these moments, and the splitting of any levels, come partly from the coarser one.", "work_function_of_the_upper_face_eV": 4.19, "energy_of_bending_the_sheet_alone_eV": 13.82}, "path": {"about": "From above to below, in r²SCAN+rVV10, without the finer mesh. Energies count from the landing from above, and the images' include the smearing's entropy.", "steps": [{"minimum_eV": 0.0, "height_A": 2.01, "nearest_neighbours_A": {"C": [2.47, 2.47, 2.47, 2.48, 2.48, 2.48]}}, {"hop": "climbed", "top_eV": 6.32, "images_height_A": [2.01, 2.08, 1.65, 1.45, 0.57, -0.5, -1.46, -1.78, -1.98], "images_eV": [0.0, 0.59, 4.22, 4.09, 5.79, 6.32, 4.13, 0.88, 0.01], "images_cell_moment_muB": [2.0, 3.7, 0.0, 0.0, 2.0, 2.0, 2.0, 1.0, 3.7], "its_dips_relaxed": [{"minimum_eV": 4.03, "height_A": 1.55, "nearest_neighbours_A": {"C": [2.03, 2.03, 2.13, 2.13, 2.55, 2.55]}}]}, {"minimum_eV": 0.0, "height_A": -2.01, "nearest_neighbours_A": {"C": [2.47, 2.47, 2.47, 2.48, 2.48, 2.48]}}]}, "structures": {"about": "Cartesian positions in Å, from r²SCAN+rVV10, of the guest and of 24 of the sheet's atoms about its way.", "cell": [[14.728, 0.0, 0.0], [-7.364, 12.755, 0.0], [0.0, 0.0, 14.0]], "empty": ["C 0.00 1.42 0.00", "C 1.23 0.71 0.01", "C -1.23 3.54 0.00", "C 0.00 2.83 0.00", "C 2.45 -2.83 0.00", "C 1.23 -0.71 0.01", "C 2.45 -1.42 0.01", "C 2.45 1.42 0.01", "C 3.68 0.71 0.01", "C 3.68 -0.71 0.01", "C -3.68 -3.54 0.00", "C -3.68 0.71 0.00", "C -1.23 -4.96 0.00", "C -2.45 -2.83 0.00", "C -1.23 -3.54 0.00", "C -3.68 -0.71 0.00", "C -2.45 -1.42 0.00", "C -2.45 1.42 0.00", "C -1.23 0.71 0.00", "C -2.45 2.83 -0.01", "C 0.00 -2.83 0.01", "C 1.23 -3.54 0.00", "C -1.23 -0.71 0.00", "C 0.00 -1.42 0.01"], "landing_from_above": ["Hf -1.23 -2.13 2.00", "C 0.00 1.42 0.00", "C 1.23 0.71 0.00", "C -1.23 3.54 0.01", "C 0.00 2.84 0.00", "C 2.46 -2.84 -0.01", "C 1.24 -0.70 -0.01", "C 2.46 -1.41 -0.01", "C 2.46 1.42 0.00", "C 3.68 0.71 0.00", "C 3.68 -0.71 0.00", "C -3.70 -3.55 -0.01", "C -3.69 0.71 0.00", "C -1.23 -4.98 0.00", "C -2.46 -2.84 -0.03", "C -1.23 -3.55 -0.02", "C -3.70 -0.70 -0.01", "C -2.46 -1.41 -0.03", "C -2.45 1.42 0.00", "C -1.23 0.72 0.00", "C -2.45 2.84 0.00", "C 0.01 -2.84 -0.03", "C 1.24 -3.55 -0.01", "C -1.23 -0.70 -0.02", "C 0.01 -1.41 -0.03"], "top_of_the_path": ["Hf -0.78 -1.35 -0.19", "C 0.04 1.50 0.60", "C 1.28 0.78 0.60", "C -1.23 3.54 0.23", "C 0.02 2.87 0.29", "C 2.41 -2.84 0.04", "C 1.30 -0.64 0.86", "C 2.42 -1.44 0.37", "C 2.47 1.45 0.29", "C 3.68 0.71 0.23", "C 3.66 -0.72 0.23", "C -3.71 -3.57 -0.53", "C -3.67 0.67 0.04", "C -1.24 -4.99 -0.53", "C -2.52 -2.84 -0.85", "C -1.21 -3.60 -0.85", "C -3.73 -0.72 -0.38", "C -2.64 -1.40 -0.95", "C -2.45 1.38 0.37", "C -1.21 0.81 0.86", "C -2.45 2.81 0.23", "C 0.11 -2.99 -0.95", "C 1.24 -3.59 -0.38", "C -0.96 -0.32 1.75", "C 0.21 -0.99 1.75"]}, "run_times": ["relaxation with r²SCAN+rVV10 in our DFT code (2 atoms): 4 s on 8 vCPUs (AMD EPYC).", "starting structures, relaxed by the learned potential PET-MAD-S 1.6 (72 atoms): 62 s on 4 vCPUs (AMD EPYC).", "r²SCAN+rVV10 relaxations in our DFT code, with searches for lower electronic states, 8 runs (72 to 73 atoms): 69 to 764 s each on 16 vCPUs (AMD EPYC).", "a search for resting places and paths, by the learned potential PET-MAD-S 1.6 (73 atoms): 1,228 s on 8 vCPUs (AMD EPYC).", "r²SCAN+rVV10 climbing elastic band in our DFT code, with a search for lower electronic states at its top (73 atoms): 1,469 s on 16 vCPUs (AMD EPYC).", "single points in our DFT code, with searches for lower electronic states, by r²SCAN+rVV10, rev-vdW-DF2, RPBE, 4 runs (1 to 73 atoms): 77 to 637 s each on 16 vCPUs (AMD EPYC).", "HSE06+rVV10 single point in our DFT code, started from r²SCAN+rVV10's, with searches for lower electronic states, 3 runs (1 to 73 atoms): 19 to 43 s each on one H200.", "single points in our DFT code, with searches for lower electronic states, by r²SCAN+rVV10 (72 atoms): 169 s on 16 vCPUs (AMD EPYC).", "HSE06+rVV10 single point in our DFT code, started from r²SCAN+rVV10's, with searches for lower electronic states (72 atoms): 30 s on one H100.", "r²SCAN+rVV10 relaxation of the solid metal in our DFT code (2 atoms): 21 s on 8 vCPUs (AMD EPYC)."]}